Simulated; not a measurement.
{"case": "B in place of Si at the interface of SiO₂ on Si(110), graded model", "method": "The results below are calculated by density functional theory, and not measured. Each follows the name of its functional. The learned potential PET-MAD relaxed 290 starting structures. From its lowest, undistorted sites and displacements of the best, r²SCAN in our DFT code (PAW, 500 eV, Gaussian smearing of 0.1 eV) relaxed 34 to 0.02 eV/Å on a shifted 3×3 k-mesh, and gave the listed sites' values on 6×5. The slab has a dipole correction. Its two ends are held, at the distance that PET-MAD's relaxation or else the clean cell gave, unless r²SCAN's stress across it was over 0.3 GPa and so reset that. HSE06, also in our DFT code, ran on the whole cell at r²SCAN's structures. Its value is its difference from r²SCAN on 3×3, added to r²SCAN's. Taking that on 2×2 instead moves the energies and shifts that are given by up to 0.09 eV. For the lower density, only each region's lowest site, and any undistorted rival of a distorted one, were relaxed again by r²SCAN in a wider cell, with spin where they had it and values on 3×3. The meshes leave a change of under about 0.03 eV between the densities unresolved. A site has spin only where a moment is given. Nothing has spin–orbit coupling.", "check_against_measurements": "This method failed its check against measurements: at Si/SiO₂, r²SCAN missed six segregation energies from silicon's interior by 0.46 eV (root mean square), binding all five donors and acceptors 0.4 to 0.5 eV too weakly, and HSE06 did no better. Four energies that involve the oxide's interior put the dopant 2.5 to 4.6 eV too high there, and five potential steps missed measured changes in the band offset, mostly at unknown densities of dopant, by 1.06 eV, against 0.64 eV for guessing no change. No measurement tested the offsets themselves, which site is lowest, or any interface but SiO₂ on Si and on SiC.", "numerical_checks": "In 13 cases at insulators, r²SCAN single points in VASP came within 0.06 eV of our DFT code's for one segregation energy each and any shift, and a finer k-mesh moved those by up to 0.03 eV. A longer search found one lower site for that energy, of N by 0.18 eV, and a form of Se in Si that only a dense sheet can take.", "limits": "This is one ordered interface at 0 K, with one dopant atom in each cell. It has no steps, dislocations, vacancies, clusters or second phases, which can dominate a real sample, and nothing tests whether so much of the dopant would dissolve.", "interface": "Calculated figures here are r²SCAN's, unless another method is named. The slab has 30 Å of Si(110), at r²SCAN's lattice constant (a = 5.444 Å), under 16 Å of SiO₂. The oxide is one small network of SiO₄ tetrahedra, of about 2.3 g/cm³ on average, which stands in for the glass but repeats with the cell. The middle of its widest cage is about 2.9 Å from the nearest atom. No bond dangles, and hydrogen closes both outer faces. The cell has six Si atoms that bond both to O and to the semiconductor, with which they are counted. They lie over 1.9 Å of height, and of them four have one O neighbour and two have three O neighbours. Three O atoms each bridge two of them. It is from 176 networks that were annealed by switching bonds under a model of springs. Of the denser ones with this bonding, the learned potential PET-MAD picked and annealed four of low energy, and r²SCAN's energies chose among those. A real interface has many local structures, and this is only one. It was relaxed in r²SCAN with its top free, and its outer atoms at both ends are held from then on. Two dozen coolings of 3 ps with PET-MAD, which began at 700 to 1900 K, all returned to it.", "definitions": "The segregation energy is that of the cell with B on the lowest site found at the interface, less that with it on the lowest found in one side's interior, both in place of Si. It is negative where the dopant prefers the interface, which reaches from about 4.1 Å under the boundary to 3.4 Å over it. The boundary is the height at which Si, below, meets SiO₂. The energies in sites count from that lowest site at the interface. Every cell is neutral and has one dopant, so in an interior too the dopants form a sheet. Its carriers can pass to the other side, 1 to 2 nm away, so that reference isn't a bulk crystal's at a set Fermi level. The shift, or potential step, is the rise that the dopant gives to the bands of SiO₂ against those of Si, from the electrostatic potential at each side's deep atoms. B was also tried in place of O or as an interstitial, with DFT only where the potential put that near the lowest. Sites that replace different atoms are compared at the chemical potentials that the crystals Si and SiO₂ set, which is the oxygen-poor limit, with silica or germania in the quartz form.", "warnings": ["Some of these results are doubtful; see the notes after them."], "dopant_density_in_1e14_per_cm2": 1.59, "segregation_energy_eV": {"from the interior of Si": {"r2SCAN": -0.11, "HSE06": -0.09}, "from the interior of SiO₂": {"r2SCAN": null, "HSE06": null}}, "potential_step_eV": {"r2SCAN": 0.42, "HSE06": 0.42}, "lowest_site_at_the_interface": {"relaxed_in": "r2SCAN", "place": "the second atomic layer of Si", "sort": "in place of Si", "height_over_the_boundary_A": -3.2, "neighbours": "4 Si at 2.03 to 2.11 Å", "replaces_atom": 10}, "partition_energy_eV": {"inside SiO₂ less inside Si": {"r2SCAN": null, "HSE06": null}}, "at_a_lower_density_in_r2SCAN": {"dopant_density_in_1e14_per_cm2": 0.8, "segregation_energy_eV": {"from the interior of Si": -0.1, "from the interior of SiO₂": null}, "potential_step_eV": 0.34, "neighbours_at_the_interface": "4 Si at 2.04 to 2.10 Å"}, "sites": [{"relaxed_in": "r2SCAN", "place": "the interior of Si", "sort": "in place of Si", "height_over_the_boundary_A": -16.7, "neighbours": "4 Si at 2.08 Å", "replaces_atom": 50, "counts_as_the_interface": false, "energy_eV": {"r2SCAN": 0.11, "HSE06": 0.09}}, {"relaxed_in": "r2SCAN", "place": "the fifth atomic layer of Si", "sort": "in place of Si", "height_over_the_boundary_A": -9.0, "neighbours": "4 Si at 2.07 to 2.09 Å", "replaces_atom": 26, "counts_as_the_interface": false, "energy_eV": {"r2SCAN": 0.1}, "raises_the_upper_ends_levels_against_the_lowers_by_eV": {"r2SCAN": 0.18}}, {"relaxed_in": "r2SCAN", "place": "the second atomic layer of Si", "sort": "in place of Si", "height_over_the_boundary_A": -3.2, "neighbours": "4 Si at 2.04 to 2.11 Å", "replaces_atom": 9, "counts_as_the_interface": true, "energy_eV": {"r2SCAN": 0.1}, "potential_step_eV": {"r2SCAN": 0.42}}, {"relaxed_in": "r2SCAN", "place": "the second atomic layer of Si", "sort": "in place of Si", "height_over_the_boundary_A": -3.2, "neighbours": "4 Si at 2.03 to 2.11 Å", "replaces_atom": 10, "counts_as_the_interface": true, "energy_eV": {"r2SCAN": 0.0, "HSE06": 0.0}, "potential_step_eV": {"r2SCAN": 0.42, "HSE06": 0.42}}, {"relaxed_in": "r2SCAN", "place": "the second atomic layer of Si", "sort": "in place of Si", "height_over_the_boundary_A": -3.2, "neighbours": "4 Si at 2.06 to 2.12 Å", "replaces_atom": 12, "counts_as_the_interface": true, "energy_eV": {"r2SCAN": 0.21}, "potential_step_eV": {"r2SCAN": 0.44}}, {"relaxed_in": "r2SCAN", "place": "the first atomic layer of Si", "sort": "in place of Si", "height_over_the_boundary_A": 1.1, "neighbours": "3 O at 1.36 to 1.37 Å", "replaces_atom": 106, "moved_off_that_site_A": 1.0, "moment_muB": {"r2SCAN": 1.0}, "counts_as_the_interface": true, "energy_eV": {"r2SCAN": 0.08, "HSE06": -0.24}, "potential_step_eV": {"r2SCAN": -0.01, "HSE06": -0.04}}, {"relaxed_in": "r2SCAN", "place": "the interior of SiO₂", "sort": "in place of Si", "height_over_the_boundary_A": 7.4, "neighbours": "4 O at 1.43 to 1.49 Å", "replaces_atom": 103, "moment_muB": {"r2SCAN": 0.6}, "counts_as_the_interface": false, "energy_eV": {"r2SCAN": 3.07}, "raises_the_upper_ends_levels_against_the_lowers_by_eV": {"r2SCAN": 2.76}}, {"relaxed_in": "r2SCAN", "place": "the interior of SiO₂", "sort": "in place of Si", "height_over_the_boundary_A": 8.1, "neighbours": "4 O at 1.44 to 1.48 Å", "replaces_atom": 122, "moment_muB": {"r2SCAN": 0.6}, "counts_as_the_interface": false, "energy_eV": {"r2SCAN": 2.99}, "raises_the_upper_ends_levels_against_the_lowers_by_eV": {"r2SCAN": 2.37}}, {"relaxed_in": "r2SCAN", "place": "the interior of SiO₂", "sort": "in place of O", "height_over_the_boundary_A": 8.8, "neighbours": "1 O at 1.72 Å and 2 Si at 1.96 to 1.97 Å", "replaces_atom": 164, "moved_off_that_site_A": 1.0, "largest_move_of_another_atom_A": 0.8, "moment_muB": {"r2SCAN": 1.0}, "counts_as_the_interface": false, "energy_eV": {"r2SCAN": 2.61}, "raises_the_upper_ends_levels_against_the_lowers_by_eV": {"r2SCAN": -0.12}}], "change_in_an_electrons_potential_energy": {"about": "In r²SCAN, with the dopant on that lowest site: the median over the other atoms in slices of 4 Å, against the deep atoms of Si.", "height_over_the_boundary_A": [-29, -25, -21, -18, -14, -10, -6, -2, 2, 6, 10, 14], "eV": [-0.01, -0.01, 0.0, 0.01, 0.05, 0.13, 0.29, 0.37, 0.43, 0.43, 0.42, 0.42]}, "why_null": ["For r²SCAN's segregation energy from SiO₂, HSE06's segregation energy from SiO₂, r²SCAN's partition energy, HSE06's partition energy and the lower density's energy from SiO₂: inside SiO₂ the dopant trades charge with Si, so that its energy there is largely that of charging the slab, and depends on its depth."], "structures": {"about": "Cartesian positions in Å, both relaxed in r²SCAN. The doped one has the lowest site at the interface, and began from PET-MAD's relaxed structure. Atoms count from 1.", "cell": [[6.668, 0.0, 0.0], [0.0, 9.4299, 0.0], [0.0, 0.0, 60.9979]], "boundary_z": 37.82, "held_atoms": [91, 92, 93, 94, 95, 96, 97, 98, 99, 100, 101, 102, 118, 120, 124, 126, 127, 128, 129, 130, 133, 145, 156, 165], "clean": ["Si 0.567 1.468 48.106", "Si 3.583 3.421 53.250", "Si 2.363 8.650 47.657", "Si 4.360 9.141 45.310", "Si 5.279 6.269 39.639", "Si 2.171 5.567 36.552", "Si 3.274 2.391 34.633", "Si 5.557 3.110 34.696", "Si 3.353 0.015 34.574", "Si 1.094 6.248 34.591", "Si 5.528 5.514 34.767", "Si 1.155 8.598 34.629", "Si 2.209 3.135 32.686", "Si 4.441 6.265 32.781", "Si 4.466 8.627 32.688", "Si 2.220 5.480 32.687", "Si 0.011 0.001 32.736", "Si 6.649 2.363 32.731", "Si 5.549 5.493 30.831", "Si 5.548 3.136 30.798", "Si 1.115 8.644 30.801", "Si 1.103 6.286 30.785", "Si 3.342 9.411 30.773", "Si 3.331 2.338 30.779", "Si 4.442 6.275 28.891", "Si 4.449 8.631 28.855", "Si 0.001 9.424 28.873", "Si 2.218 3.134 28.862", "Si 2.218 5.494 28.866", "Si 6.663 2.351 28.872", "Si 3.331 2.349 26.940", "Si 5.553 3.135 26.946", "Si 3.334 9.421 26.936", "Si 1.108 6.279 26.943", "Si 5.553 5.492 26.959", "Si 1.111 8.637 26.946", "Si 2.220 3.136 25.016", "Si 4.443 6.279 25.029", "Si 4.444 8.636 25.014", "Si 2.220 5.494 25.019", "Si 6.666 9.423 25.021", "Si 6.665 2.350 25.020", "Si 5.554 5.494 23.101", "Si 5.554 3.136 23.095", "Si 1.110 8.638 23.095", "Si 1.109 6.280 23.094", "Si 3.332 9.423 23.091", "Si 3.332 2.350 23.093", "Si 4.443 6.280 21.173", "Si 4.444 8.638 21.168", "Si 6.666 9.424 21.170", "Si 2.221 3.137 21.169", "Si 2.220 5.495 21.170", "Si 6.666 2.352 21.170", "Si 3.332 2.352 19.244", "Si 5.555 3.138 19.245", "Si 3.332 9.424 19.244", "Si 1.109 6.282 19.245", "Si 5.555 5.495 19.247", "Si 1.110 8.639 19.245", "Si 2.221 3.139 17.319", "Si 4.444 6.282 17.321", "Si 4.444 8.639 17.319", "Si 2.221 5.496 17.320", "Si 6.666 9.426 17.320", "Si 6.666 2.353 17.320", "Si 5.555 5.497 15.396", "Si 5.555 3.140 15.395", "Si 1.110 8.640 15.395", "Si 1.110 6.283 15.395", "Si 3.333 9.426 15.395", "Si 3.333 2.354 15.395", "Si 4.444 6.284 13.471", "Si 4.444 8.641 13.470", "Si 6.667 9.427 13.471", "Si 2.222 3.140 13.470", "Si 2.222 5.498 13.471", "Si 6.667 2.355 13.471", "Si 3.334 2.355 11.547", "Si 5.555 3.142 11.547", "Si 3.333 9.428 11.547", "Si 1.110 6.285 11.547", "Si 5.556 5.499 11.547", "Si 1.111 8.642 11.547", "Si 2.221 3.143 9.626", "Si 4.444 6.286 9.626", "Si 4.446 8.642 9.626", "Si 2.223 5.499 9.626", "Si 6.666 9.430 9.626", "Si 0.001 2.356 9.626", "Si 5.557 5.501 7.713", "Si 5.557 3.143 7.713", "Si 1.111 8.644 7.713", "Si 1.111 6.287 7.713", "Si 3.334 0.000 7.713", "Si 3.334 2.357 7.713", "H 4.857 5.996 6.500", "H 6.257 2.648 6.500", "H 0.411 9.139 6.500", "H 1.811 5.792 6.500", "H 4.034 8.935 6.500", "H 2.634 2.852 6.500", "Si 6.418 1.852 45.154", "Si 0.259 4.402 48.715", "Si 2.346 7.737 43.420", "Si 0.923 7.784 38.429", "Si 4.346 6.399 36.691", "Si 4.501 8.812 36.525", "Si 3.590 4.908 43.981", "Si 5.688 4.008 41.790", "Si 1.596 2.778 43.025", "Si 2.206 3.159 36.647", "Si 0.143 9.240 36.651", "Si 5.937 0.711 50.585", "Si 6.625 2.201 36.651", "Si 3.734 1.757 40.960", "Si 3.093 8.274 40.574", "Si 1.174 1.818 52.686", "Si 0.315 7.496 45.558", "Si 0.372 7.428 51.647", "Si 2.491 6.385 49.655", "Si 5.752 4.823 45.959", "Si 5.042 5.104 50.980", "Si 3.822 0.589 52.675", "Si 3.871 2.070 37.960", "H 0.418 1.732 53.941", "H 3.541 4.177 54.505", "H 4.339 8.832 53.365", "H 0.593 7.793 53.045", "O 2.201 0.548 52.576", "O 5.015 1.116 44.850", "O 0.981 3.002 48.362", "O 2.069 3.185 52.666", "O 5.935 1.126 49.021", "O 5.844 4.786 47.569", "O 6.095 4.271 50.087", "O 3.858 0.455 37.638", "O 2.616 3.622 43.957", "O 5.730 4.968 40.485", "O 2.706 6.184 43.600", "O 0.297 1.226 46.535", "O 1.432 5.500 48.815", "O 6.576 8.674 50.731", "O 1.759 0.462 48.503", "O 5.826 6.357 51.617", "O 5.037 2.548 41.501", "O 6.431 7.404 39.507", "O 0.169 1.768 51.427", "O 3.801 5.553 50.061", "O 0.154 5.900 45.423", "O 2.452 1.995 41.908", "O 3.427 9.274 46.617", "O 2.141 8.436 39.276", "O 6.182 3.418 45.329", "O 4.240 5.125 45.458", "O 4.500 4.187 52.180", "O 5.511 8.101 45.724", "O 1.756 6.862 51.020", "O 5.438 2.569 37.777", "O 0.974 8.060 44.201", "O 3.535 8.634 44.030", "O 4.030 6.973 40.387", "O 2.147 8.062 41.863", "O 1.219 7.853 46.839", "O 4.214 1.937 53.514", "O 4.800 4.745 42.921", "O 0.532 3.767 42.305", "O 4.002 0.166 40.816", "O 3.408 2.334 39.487", "O 2.989 7.616 48.728", "O 1.357 6.344 37.779", "O 4.891 5.794 38.137", "O 4.431 0.701 51.171", "O 0.819 1.691 43.951"], "doped": ["Si 0.555 1.464 48.099", "Si 3.583 3.421 53.251", "Si 2.343 8.641 47.647", "Si 4.339 9.139 45.293", "Si 5.225 6.222 39.608", "Si 2.087 5.663 36.343", "Si 3.272 2.381 34.676", "Si 5.577 3.161 34.739", "Si 3.298 -0.022 34.614", "B 1.123 6.251 34.658", "Si 5.783 5.604 34.808", "Si 1.128 8.339 34.681", "Si 2.194 3.205 32.777", "Si 4.433 6.246 32.916", "Si 4.468 8.603 32.767", "Si 2.128 5.567 33.009", "Si 0.025 -0.050 32.844", "Si 6.673 2.323 32.833", "Si 5.548 5.484 30.969", "Si 5.556 3.123 30.907", "Si 1.110 8.625 30.901", "Si 1.116 6.271 30.970", "Si 3.329 9.422 30.877", "Si 3.329 2.357 30.897", "Si 4.446 6.267 29.020", "Si 4.448 8.627 28.973", "Si -0.001 9.417 28.977", "Si 2.223 3.133 28.970", "Si 2.219 5.488 29.031", "Si 6.670 2.342 28.986", "Si 3.339 2.341 27.057", "Si 5.558 3.131 27.062", "Si 3.336 9.414 27.050", "Si 1.114 6.271 27.089", "Si 5.558 5.487 27.089", "Si 1.115 8.627 27.063", "Si 2.227 3.130 25.136", "Si 4.450 6.272 25.155", "Si 4.451 8.628 25.135", "Si 2.226 5.486 25.160", "Si 6.672 9.416 25.138", "Si 6.673 2.343 25.142", "Si 5.561 5.487 23.229", "Si 5.562 3.130 23.218", "Si 1.117 8.630 23.218", "Si 1.116 6.273 23.230", "Si 3.338 9.417 23.213", "Si 3.339 2.344 23.216", "Si 4.451 6.274 21.301", "Si 4.451 8.631 21.292", "Si 6.673 9.418 21.293", "Si 2.228 3.132 21.293", "Si 2.227 5.489 21.303", "Si 6.673 2.345 21.295", "Si 3.339 2.347 19.370", "Si 5.561 3.133 19.371", "Si 3.339 9.419 19.369", "Si 1.116 6.276 19.376", "Si 5.561 5.490 19.376", "Si 1.116 8.633 19.370", "Si 2.227 3.134 17.446", "Si 4.450 6.277 17.450", "Si 4.449 8.635 17.446", "Si 2.227 5.492 17.450", "Si 6.672 9.421 17.447", "Si 6.672 2.348 17.447", "Si 5.560 5.493 15.525", "Si 5.560 3.136 15.523", "Si 1.115 8.637 15.523", "Si 1.115 6.279 15.525", "Si 3.337 9.423 15.522", "Si 3.337 2.350 15.522", "Si 4.448 6.281 13.601", "Si 4.448 8.638 13.599", "Si 6.671 9.424 13.599", "Si 2.225 3.138 13.599", "Si 2.225 5.495 13.600", "Si 6.671 2.352 13.599", "Si 3.336 2.353 11.676", "Si 5.558 3.140 11.677", "Si 3.335 9.427 11.677", "Si 1.112 6.283 11.678", "Si 5.559 5.497 11.677", "Si 1.114 8.640 11.677", "Si 2.222 3.142 9.757", "Si 4.445 6.286 9.758", "Si 4.447 8.641 9.756", "Si 2.224 5.498 9.757", "Si 6.667 9.429 9.757", "Si 0.002 2.355 9.756", "Si 5.557 5.501 7.844", "Si 5.557 3.143 7.844", "Si 1.111 8.644 7.844", "Si 1.111 6.287 7.844", "Si 3.334 0.000 7.844", "Si 3.334 2.357 7.844", "H 4.857 5.996 6.632", "H 6.257 2.648 6.632", "H 0.411 9.139 6.632", "H 1.811 5.792 6.632", "H 4.034 8.935 6.632", "H 2.634 2.852 6.632", "Si 6.399 1.848 45.150", "Si 0.251 4.401 48.708", "Si 2.333 7.733 43.411", "Si 0.902 7.754 38.397", "Si 4.368 6.376 36.635", "Si 4.472 8.829 36.549", "Si 3.571 4.897 43.973", "Si 5.655 3.982 41.779", "Si 1.568 2.769 43.011", "Si 2.212 3.217 36.634", "Si 0.139 9.212 36.637", "Si 5.936 0.712 50.586", "Si 6.628 2.200 36.660", "Si 3.705 1.742 40.956", "Si 3.063 8.255 40.559", "Si 1.174 1.818 52.686", "Si 0.296 7.494 45.550", "Si 0.372 7.428 51.647", "Si 2.485 6.382 49.651", "Si 5.737 4.819 45.953", "Si 5.040 5.105 50.979", "Si 3.822 0.589 52.675", "Si 3.866 2.099 37.968", "H 0.418 1.732 53.941", "H 3.541 4.177 54.505", "H 4.339 8.833 53.365", "H 0.593 7.793 53.045", "O 2.201 0.548 52.576", "O 4.990 1.122 44.849", "O 0.967 2.999 48.349", "O 2.069 3.185 52.666", "O 5.928 1.123 49.021", "O 5.836 4.792 47.563", "O 6.088 4.270 50.081", "O 3.832 0.481 37.650", "O 2.589 3.617 43.938", "O 5.667 4.917 40.455", "O 2.698 6.182 43.598", "O 0.278 1.217 46.529", "O 1.429 5.491 48.814", "O 6.575 8.675 50.734", "O 1.750 0.459 48.492", "O 5.826 6.357 51.617", "O 5.010 2.515 41.517", "O 6.414 7.312 39.454", "O 0.169 1.769 51.426", "O 3.799 5.557 50.061", "O 0.131 5.899 45.408", "O 2.420 1.973 41.899", "O 3.398 9.258 46.596", "O 2.103 8.407 39.267", "O 6.177 3.415 45.329", "O 4.221 5.105 45.451", "O 4.500 4.187 52.180", "O 5.492 8.101 45.704", "O 1.754 6.862 51.016", "O 5.451 2.550 37.800", "O 0.967 8.060 44.200", "O 3.524 8.639 44.004", "O 4.011 6.962 40.378", "O 2.123 8.046 41.853", "O 1.189 7.845 46.841", "O 4.214 1.937 53.514", "O 4.781 4.731 42.912", "O 0.506 3.754 42.282", "O 3.966 0.154 40.788", "O 3.392 2.354 39.491", "O 2.977 7.611 48.716", "O 1.384 6.368 37.679", "O 4.778 5.755 38.119", "O 4.430 0.702 51.171", "O 0.793 1.685 43.942"]}, "notes_on_the_results": {"warnings": ["In r²SCAN a site in the first atomic layer of Si is only 0.08 eV over the interface's lowest and gives a shift of −0.01 eV, so the shift hangs on which is taken.", "HSE06 puts another of the sites 0.24 eV under r²SCAN's lowest, which the main values keep.", "The doped cell has a partly filled band. So its step includes the band bending in Si by any carriers that balance the dopant's charge, and isn't a change in the band offset."]}, "run_times": ["r²SCAN relaxation in our DFT code, 40 runs (174 to 348 atoms): 93 to 1,393 s each on 16 vCPUs (AMD EPYC, Intel Xeon).", "search of the dopant's sites with the learned potential PET-MAD (174 atoms): 745 s on 16 vCPUs (AMD EPYC).", "r²SCAN single point in our DFT code, 24 runs (2 to 348 atoms): 4 to 451 s each on 16 vCPUs (AMD EPYC).", "r²SCAN single point in our DFT code, 4 runs (174 atoms): 281 to 520 s each on 32 vCPUs (AMD EPYC).", "HSE06 single point in our DFT code, 4 runs (174 atoms): 130 to 179 s each on 32 vCPUs (AMD EPYC).", "HSE06 single point in our DFT code, 3 runs (174 atoms): 115 to 145 s each on 16 vCPUs (AMD EPYC).", "HSE06 single point in our DFT code (174 atoms): 265 s on 60 vCPUs (Intel Xeon).", "r²SCAN band edges of a bulk crystal in our DFT code, 2 runs (2 atoms): 4 to 5 s each on 16 vCPUs (AMD EPYC).", "HSE06 band edges of a bulk crystal in our DFT code (2 atoms): 6 s on 16 vCPUs (AMD EPYC)."]}